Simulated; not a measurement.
{"formula": "TiSi2O6", "space_group": "Pbca", "property": "vacancy", "of": {"defect": "O vacancy", "site": ["O", "8c", 0.1707, 0.2331, 0.7071], "charge": 0}, "method": {"name": "r²SCAN supercell, relaxed in a fixed cell", "program": "dft", "known_error": "In 25 pure metals the vacancy's energy was 0.3 eV from the measured one on average and up to 1.1 eV off, and O's in twelve oxides 0.8 eV and up to 1.9; no alloy or metallic compound was checked, and of magnetic compounds only two oxides, whose O vacancies were 0.3 and 0.9 eV too high."}, "notes": ["It is in a supercell of 144 atoms that repeats every 9.7 Å.", "In the compound the chemical potential of O is at most its element's, and wherever it is lower, the vacancy costs less by as much.", "Only the neutral defect was calculated, though in a crystal with a gap a charged one may cost less.", "An element's sites are numbered in the order in which the structure lists them.", "The remaining notes are on the crystal's structure and ground state.", "In a wide-gap oxide of Ti, V, Nb, Ta, Mo or W, the gap in r²SCAN is typically 0 to 15% below the measured edge of absorption, by our tests."], "caution": "The crystal's structure or ground state is in some doubt; see the notes after the results.", "structure": {"cell": {"a": 4.831, "b": 18.908, "c": 11.119}, "sites": [["Ti", "8c", 0.0188, 0.1257, 0.0108], ["Si", "8c", 0.1526, 0.7401, 0.8309], ["Si", "8c", 0.2815, 0.5074, 0.6705], ["O", "8c", 0.1071, 0.5124, 0.7954], ["O", "8c", 0.1912, 0.6839, 0.3964], ["O", "8c", 0.2023, 0.5724, 0.5829], ["O", "8c", 0.1707, 0.2331, 0.7071], ["O", "8c", 0.2442, 0.6779, 0.9221], ["O", "8c", 0.2181, 0.0672, 0.1051]], "relaxed_in": "r²SCAN", "starting_structure": "a calculated one from the Materials Project"}, "values": {"formation_energy_with_its_atom_put_in_its_element_eV": 5.46, "the_same_with_no_atom_moved_eV": 6.58, "element_as": "O₂ molecules", "change_of_net_moment_muB": 0.0}, "ground_state": {"method": "r²SCAN", "program": "dft", "energy_above_hull_meV_per_atom": 57, "magnetic_order": "none"}, "notes_on_the_results": {"notes": ["Of the sites that DFT relaxed, the cheapest is O4.", "Relaxing moves the nearest atoms: 2 Si by 0.10 to 0.31 Å inwards. The distances that shorten by 0.4 Å or more, to under 3.6 Å, are 1 Si–Si from 3.01 to 2.39 Å, 1 O–Si from 3.63 to 3.22 Å, 1 O–Si from 3.90 to 3.32 Å and 2 O–Si from 4.19 to 3.52 Å. One further O atom moves by 0.7 Å.", "The crystal's gap in r²SCAN is 4.66 eV, and the vacancy leaves 2.0 electrons in it, about 0.6 eV above the valence band.", "A learned potential (PET-OMat) gave DFT its first guesses, and found no other low minimum by pushing the atoms around this vacancy. From the undistorted crystal, DFT reached the same energy. Also relaxed: O1, 0.06 eV higher (its largest move is O's 0.63 Å, its shortest new contact is Si–Si at 2.39 Å and its highest filled level lies about 0.5 eV above the valence band); O6, 0.30 eV higher (its largest move is Si's 0.42 Å, its shortest new contact is Si–Ti at 2.74 Å and its highest filled level lies about 1.3 eV above the valence band); O3, 0.33 eV higher (its largest move is Si's 0.40 Å, its shortest new contact is Si–Ti at 2.75 Å and its highest filled level lies about 1.3 eV above the valence band); O2, 0.38 eV higher; O5, 0.43 eV higher.", "The remaining notes are on the crystal's structure and ground state.", "The crystal's relaxation moved far from the starting structure.", "Another structure of this formula, one from the Materials Project in space group C2/c, lies 33 meV per atom below the crystal."]}, "run_times": {"this_property": ["Choice of a supercell: 1 s on 16 vCPUs (AMD EPYC).", "The learned potential PET-OMat, relaxations of a supercell with a vacancy (143 atoms, 6 defect positions): 9.4 min on 16 vCPUs (AMD EPYC).", "r²SCAN relaxation in a fixed cell, 13 runs (4 k-points): from 37 s to 2.3 min (both of those: 143 atoms, 7 steps) on 16 vCPUs, summing to 20 min.", "r²SCAN single point, 33 runs: from 19 s (143 atoms, 4 k-points) to 2.1 min (143 atoms, 4 k-points, spin-polarised) on 16 vCPUs, summing to 40 min.", "r²SCAN single point (72 atoms, 8 k-points): 38 s on 4 vCPUs (Intel Xeon).", "Together these used 19 vCPU-hours.", "Its runs, timed or not, include those on the perfect crystal, but not any shared ones behind its element's energy."]}}